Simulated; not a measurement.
{"formula": "Na2S2", "space_group": "P6_3/mmc", "property": "Seebeck coefficient against doping and temperature", "of": {"carriers": "holes"}, "method": {"name": "Boltzmann equation at a constant relaxation time, on HSE06's bands with spin–orbit coupling, as our own script fitted them to its levels and r²SCAN's", "program": "The DFT code and BoltzTraP2 26.3.1", "known_error": "In our only tests with gaps over 1 eV in r²SCAN, on three oxides and TiCoSb, whose gaps reach 2.2 eV, it fell short of all 14 measured coefficients, typically by a third. Our checks add no k-points between the lines that a note describes, so a value can occasionally be off by several times what they show, above all where many bands cross near an edge, as in a supercell."}, "notes": ["Each mass is that of one parabolic band with as many holes and the same conductivity or Seebeck coefficient.", "The values without an axis are for grains of all orientations side by side.", "While one sign of carrier conducts, the coefficient depends on how the relaxation time changes with energy, and not on its length. The second set of values has scattering in proportion to the density of states, which in doped crystals missed measurements by more, nearly always falling short, and sometimes had the wrong sign.", "Doping only moves the Fermi level in the static crystal's bands, which is crude at 10²¹ per cm³. Phonon drag and polarons are left out, and whether the crystal can be so doped or so heated isn't calculated.", "The remaining notes are on the crystal's structure and ground state.", "The gap in r²SCAN is typically 20 to 30% too narrow, by our tests."], "caution": "Some of these results are doubtful; see the notes after them.", "structure": {"cell": {"a": 4.457, "c": 10.214}, "sites": [["Na", "2a", 0, 0, 0], ["Na", "2c", "1/3", "2/3", 0.25], ["S", "4f", "1/3", "2/3", 0.6443]], "relaxed_in": "r²SCAN", "starting_structure": "a calculated one from the Materials Project"}, "values": {"net_doping_per_cm3": [1e+18, 1e+19, 1e+20, 1e+21], "seebeck_coefficient_microvolt_per_K": {"300 K": [652, 456, 271, 117], "600 K": [763, 565, 368, 181], "900 K": [808, 609, 411, 216]}, "seebeck_coefficient_with_scattering_by_density_of_states_microvolt_per_K": {"300 K": [530, 335, 171, 76], "600 K": [682, 484, 294, 137], "900 K": [752, 554, 358, 178]}, "seebeck_coefficient_by_axis_microvolt_per_K": {"a": {"300 K": [645, 450, 273, 124], "600 K": [770, 572, 376, 188], "900 K": [816, 617, 419, 224]}, "c": {"300 K": [657, 460, 270, 111], "600 K": [758, 559, 362, 176], "900 K": [801, 603, 405, 210]}}, "conductivity_over_relaxation_time_1e18_per_ohm_m_s": {"300 K": [0.013, 0.13, 1.3, 14], "600 K": [0.013, 0.13, 1.3, 14], "900 K": [0.013, 0.13, 1.3, 13]}, "conductivity_over_relaxation_time_by_axis_1e18_per_ohm_m_s": {"a": {"300 K": [0.0079, 0.079, 0.75, 8.5], "600 K": [0.0083, 0.083, 0.84, 8.8], "900 K": [0.0086, 0.086, 0.86, 8.7]}, "c": {"300 K": [0.023, 0.23, 2.3, 23], "600 K": [0.023, 0.23, 2.3, 23], "900 K": [0.022, 0.22, 2.2, 22]}}, "fermi_level_below_the_valence_band_top_eV": {"300 K": [-0.11, -0.05, 0.01, 0.11], "600 K": [-0.3, -0.18, -0.06, 0.09], "900 K": [-0.51, -0.33, -0.15, 0.05]}, "conductivity_mass_in_electron_masses": {"300 K": [2.2, 2.2, 2.2, 2.1], "600 K": [2.1, 2.1, 2.1, 2.1], "900 K": [2.1, 2.1, 2.1, 2.1]}, "seebeck_mass_in_electron_masses": {"300 K": [3.4, 3.5, 3.7, 4.3], "600 K": [4.0, 4.0, 4.1, 4.1], "900 K": [3.8, 3.8, 3.8, 3.7]}, "highest_power_factor_over_relaxation_time_1e10_W_per_m_K2_s": {"300 K": 18, "600 K": 44, "900 K": 61}, "doping_at_that_power_factor_per_cm3": {"300 K": 1e+21, "600 K": 1e+21, "900 K": 1e+21}, "seebeck_coefficient_at_that_power_factor_microvolt_per_K": {"300 K": 117, "600 K": 181, "900 K": 216}, "gap_of_these_bands_eV": 2.3}, "ground_state": {"method": "r²SCAN", "program": "dft", "energy_above_hull_meV_per_atom": 0, "magnetic_order": "none"}, "notes_on_the_results": {"notes": ["The bands are r²SCAN's, corrected by a fit to HSE06's own levels at 44 k-points. Near the edges the fit misses a point that is left out of it by about 1 meV, on average.", "The bands have a gap of 2.30 eV, against a gap of 1.57 eV in r²SCAN with spin–orbit coupling.", "Within 0.3 eV of their top, the valence bands have maxima at Γ (one valley), at Γ (one valley, 0.07 eV lower) and at A (one valley, shared by 2 bands, 0.29 eV lower). Valleys with a barrier of under 15 meV between them count as one. Where two bands cross, the interpolation can make the crossing look like a valley.", "The sums count the calculated bands' states within 1.2 eV of the band edges, with BoltzTraP2's limit on the Fermi function's argument (fd._FD_XMAX) set to 60. For the second set, our script finds the mean squared velocity at each energy in bins of 0.005 meV, on up to eight randomly shifted k-meshes.", "BoltzTraP2 interpolated the bands from 270 k-points that symmetry leaves distinct, and misses further points near the edges by about 1 meV. The crystal's lattice planes lie up to 10.2 Å apart, so each k-point near a band edge was put on a line of 16 across the zone, at right angles to those planes. As a check, the sums were repeated with lines of half as many, and with a Fourier series that is smoother from one line to the next, each time with other random shifts. That changes the given tables of Seebeck coefficients and conductivities by 2% or less, with a coefficient's size taken as at least 86 μV/K and at most 500.", "The highest power factor is sought among the dopings of 10¹⁷ to 10²¹ per cm³ that give the coefficient the carriers' own sign, and leave the Fermi level within 0.5 eV of the gap. At 300, 600 and 900 K it is still rising at one of those limits."]}, "run_times": {"this_property": ["r²SCAN+SOC single point with band energies, 2 runs (8 atoms, 75 k-points): 9 s (bands at 36 k-points) and 11 s (bands at 76 k-points) on 16 vCPUs (AMD EPYC).", "r²SCAN+SOC single point with band energies, 2 runs (8 atoms, 75 k-points, bands at 10 k-points): 6 to 7 s each on 4 vCPUs (AMD EPYC).", "Gaussian-process model of a hybrid's correction to the bands, 3 runs: 1 to 2 s each on 4 vCPUs (AMD EPYC), summing to 4 s.", "HSE06+SOC single point with band energies, 2 runs (8 atoms, 50 k-points, light settings): 53 s (bands at 15 k-points) and 55 s (bands at 19 k-points) on 16 vCPUs (AMD EPYC).", "r²SCAN+SOC single point with band energies (8 atoms, 75 k-points, bands at 178 k-points): 21 s on 16 vCPUs (Intel Xeon).", "BoltzTraP2, band interpolation and Boltzmann transport, 3 runs (8 atoms, 6 bands): from 15 s (174 irreducible k-points) to 18 s (270 irreducible k-points) on 4 vCPUs (AMD EPYC), summing to 51 s.", "BoltzTraP2, band interpolation and search for valleys (8 atoms, 6 bands, 98 irreducible k-points): 5 s on 4 vCPUs (AMD EPYC).", "Together these used 45 vCPU-minutes."]}}